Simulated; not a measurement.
{"formula": "SrAgCrF6", "space_group": "P2_1/c", "property": "electric field gradients and quadrupole couplings", "method": {"name": "r²SCAN+U (U = 1 eV on Cr)", "program": "dft", "known_error": "In our tests on 74 crystals, none a known magnet or with a U, 83 quadrupole couplings lay typically 10% from the measured ones, but small ones can be far off, and in four salts with nearly degenerate d orbitals Fe's Mössbauer splittings were mostly 1.6 to 3 times too large."}, "notes": ["The gradients are for atoms at rest. Vzz is the tensor's principal value of largest size. A coupling is the size of eQVzz/h, for the isotope's tabulated quadrupole moment Q (Stone, IAEA, INDC(NDS)-0833, 2021). A site's number counts its element's sites in the structure's order.", "The gradients are those of the magnetic state, whose order, uneven filling of the orbitals or slight distortion can give a site a gradient or an asymmetry that the structure's symmetry forbids. Where it makes a site's atoms differ, the largest is given. An NQR line leaves out the hyperfine field of that order, which would split it.", "The remaining notes are on the crystal's structure and ground state.", "In our tests on five chlorides and bromides, the gap in r²SCAN with a U was up to 1.5 eV too narrow. We have tested no fluoride, whose gap may be several eV too narrow.", "r²SCAN+U can choose the wrong magnetic order, or give one to a crystal that really has none."], "caution": "Some of these results are doubtful; see the notes after them.", "structure": {"cell": {"a": 5.581, "b": 9.489, "c": 9.552, "beta": 93.13}, "sites": [["Ag", "4e", 0.2242, 0.0467, 0.3847], ["Sr", "4e", 0.2556, 0.6733, 0.51], ["Cr", "4e", 0.2738, 0.0807, 0.7407], ["F", "4e", 0.0369, 0.185, 0.6337], ["F", "4e", 0.03, 0.0134, 0.8585], ["F", "4e", 0.2211, 0.583, 0.1217], ["F", "4e", 0.3382, 0.2255, 0.8739], ["F", "4e", 0.4769, 0.6513, 0.8685], ["F", "4e", 0.4941, 0.0248, 0.1464]], "relaxed_in": "r²SCAN+U (U = 1 eV on Cr)", "starting_structure": "a guess, made by putting other elements into another crystal's structure, and relaxing or resizing it with learned potentials"}, "values": {"sites": {"Ag": {"Vzz_1e21_V_per_m2": -6.13, "asymmetry": 0.72}, "Sr": {"Vzz_1e21_V_per_m2": 5.3, "asymmetry": 0.34, "isotope": "87Sr", "quadrupole_coupling_size_MHz": 39.1, "highest_NQR_line_MHz": 6.45}, "Cr": {"Vzz_1e21_V_per_m2": -0.44, "asymmetry": 0.81, "Vzz_axis": "at 65° to its shortest bond (to F)", "isotope": "53Cr", "quadrupole_coupling_size_MHz": 1.58, "highest_NQR_line_MHz": 0.873}, "F1": {"Vzz_1e21_V_per_m2": 7.96, "asymmetry": 0.13}, "F2": {"Vzz_1e21_V_per_m2": 6.37, "asymmetry": 0.29}, "F3": {"Vzz_1e21_V_per_m2": 6.67, "asymmetry": 0.11}, "F4": {"Vzz_1e21_V_per_m2": 8.06, "asymmetry": 0.58}, "F5": {"Vzz_1e21_V_per_m2": 7.24, "asymmetry": 0.41}, "F6": {"Vzz_1e21_V_per_m2": 6.51, "asymmetry": 0.36}}}, "ground_state": {"method": "r²SCAN+U", "program": "dft", "energy_above_hull_meV_per_atom": 0, "magnetic_order": "ferromagnetic", "kind_of_order_is_decided_in_this_method": false}, "notes_on_the_results": {"notes": ["By Löwdin's projections, Cr's d orbitals hold 4.08 electrons, and dxy + dx²−y² − (dxz + dyz)/2 − dz² is 0.00, with z along the axis of Vzz. These counts move charge from anions to cations, so they compare only between sites with like neighbours, and to about 0.03 electron. A positive imbalance makes Vzz more positive, but uneven p orbitals, which aren't counted, often outweigh it.", "Where the asymmetry is near 1, Vzz's sign and axis say little.", "The remaining notes are on the crystal's structure and ground state.", "The magnetic order is undecided, since the lowest states are too close to rank with confidence.", "The gap depends on the order: in r²SCAN+U and on the same k-points, another state, with opposed spins and no net moment, has a gap that is 0.13 eV wider."]}, "run_times": {"this_property": ["r²SCAN+U single point with electric field gradients (36 atoms, 84 k-points, spin-polarised): 90 s on 16 vCPUs (Intel Xeon).", "r²SCAN+U single point (36 atoms, 84 k-points, spin-polarised): 2.7 min on 16 vCPUs (Intel Xeon).", "Together these used 68 vCPU-minutes."]}}